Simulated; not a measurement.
{"formula": "Tl4CdV5O15Cl", "space_group": "P4", "property": "effective masses", "method": {"name": "r²SCAN without spin–orbit coupling or phonons, as the bare bands' conductivity masses, averaged over each edge's carriers at 300 K", "program": "The DFT code and BoltzTraP2 26.3.1"}, "notes": ["A carrier's mass is the harmonic mean over directions.", "The distance to the next band is the least at one k-point, among the states within 0.1 eV of the edge.", "Values are capped at 50 mₑ. A heavier mass is only rough, and the interpolation's noise can make it far too light.", "Coordinates of k are in the reciprocal axes of the conventional cell.", "The remaining notes are on the crystal's structure and ground state.", "In our tests on thirteen oxides of pentavalent V, the gap in r²SCAN was from 13% narrower than the measured one to 30% wider, and more often wider."], "caution": "Some of these results are doubtful; see the notes after them.", "values": {"electron_mass_mₑ": 10, "electron_masses_by_direction_mₑ": {"in the ab plane": 6.8, "along c": "over 50"}, "electron_density_of_states_mass_mₑ": 9.6, "effective_density_of_conduction_states_at_300_K_per_cm3": 7.5e+20, "conduction_bottom_at": "Z", "distance_to_the_next_conduction_band_eV": 1.03, "hole_mass_mₑ": 2.5, "hole_masses_by_direction_mₑ": {"in the ab plane": 3.9, "along c": 1.4}, "hole_density_of_states_mass_mₑ": 4.8, "effective_density_of_valence_states_at_300_K_per_cm3": 2.6e+20, "valence_top_at": "near k = (0.17, 0, 0)", "distance_to_the_next_valence_band_eV": 0.0}, "structure": {"cell": {"a": 9.127, "c": 5.489}, "sites": [["Tl", "4d", 0.163, 0.3167, 0], ["Cd", "1a", 0, 0, 0.5828], ["V", "1b", 0.5, 0.5, 0.541], ["V", "4d", 0.1431, 0.6199, 0.5216], ["O", "1b", 0.5, 0.5, 0.2533], ["O", "2c", 0, 0.5, 0.6265], ["O", "4d", 0.1168, 0.7874, 0.6409], ["O", "4d", 0.1425, 0.6278, 0.224], ["O", "4d", 0.3092, 0.5516, 0.6317], ["Cl", "1a", 0, 0, 0.1105]], "relaxed_in": "r²SCAN", "starting_structure": "a measured one from the Crystallography Open Database"}, "ground_state": {"method": "r²SCAN", "program": "dft", "energy_above_hull_meV_per_atom": 0, "magnetic_order": "none"}, "notes_on_the_results": {"notes": ["Electrons, whose edge lies at Z: 6.76 mₑ in the ab plane and 1800 along c, with a harmonic mean of 10.1. Their density-of-states mass, with all bands and valleys, is 9.63 mₑ. At the edge's own wavevector, the next band lies 1.14 eV higher. Among the states within 0.1 eV of the edge, that vertical distance falls to about 1.03 eV.", "HSE06 puts the valence top at Γ, so the holes' masses may differ from these."], "on_the_method": {"known_error": "We have no test on bands as narrow as its electrons', whose masses depend strongly on the functional, and whose real carriers often hop as small polarons, while in our tests the holes' masses of nine semiconductors were 13% off HSE06's."}}, "run_times": {"this_property": ["r²SCAN single point with band energies, 5 runs (26 atoms, 24 k-points): from 11 s (bands at 26 k-points) to 91 s (bands at 320 k-points) on 16 vCPUs (AMD EPYC), summing to 4.2 min.", "r²SCAN single point with band energies (26 atoms, 24 k-points, bands at 1 k-point): 17 s on 4 vCPUs (AMD EPYC).", "BoltzTraP2, band interpolation and Boltzmann transport (26 atoms, 5 bands, 254 irreducible k-points): 4 s on 4 vCPUs (AMD EPYC).", "Together these used 68 vCPU-minutes."]}}